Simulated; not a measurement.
{"film": "amorphous In–W oxide (In:W = 5:1)", "defect": "a proton", "series": "Protons in whole cells of amorphous oxides, from film to film", "method": "Plane-wave PAW DFT in our DFT code, at the one k-point (¼, ¼, ¼) and at the film's own fixed lattice. r²SCAN found the structures, with the middle of a smooth cutoff at 330 eV in the searches and then at 540 eV. HSE06, DD-PBE0 and HISS are single points at those structures, at 510 eV. DD-PBE0 has 1/ε∞ = 0.258 of exact exchange, by the film's calculated ε∞, and HISS is a double range-separated hybrid. An even number of electrons was relaxed without spin, and then tested for a lower magnetic state in r²SCAN, but in the hybrids' single points only where W has about a fifth or more of r²SCAN's highest filled level. \"HSE06, relaxed\" has each structure converged again in HSE06. The search alone was at the k-point (½, ½, ½). A site is named by the metals about its O in the perfect film. The proton was relaxed from three starts on every O, and from more on the lower ones, with no anneal of the film. The hydride was relaxed in holes throughout the cell, and again about the lowest. No search was made for single electrons on one or two W ions, which r²SCAN may not hold. A minimum or a hop wasn't kept if its atoms that move over 0.5 Å are 20 or more, and form a chain across the cell, and so join their own images. A glass can relax for good when it's disturbed. So at low or limiting minima the defect was undone and the film relaxed, and any gain of over 0.05 eV was added back there, and at each minimum that is nearer to that film than to the first. That test can miss a gain, so a low site may still owe some of its depth to one. It can also find a gain that a form hadn't taken, which puts that form too high. At −1, H was also searched throughout the cell as a hydroxyl beside two electrons that metals trap, mostly by drawing two metals together as the O between them made way, or by making room for a lone pair on any Sn, Sb or Ge. That search was at (¼, ¼, ¼), and passed over any form whose undoing left the glass itself lower. Each such form has its own correction for images. It had no hops, so how fast it arises is unknown. Hops between those minima were then tried in rounds, the likeliest to carry the flow first, by nudged elastic bands or from guessed saddles, and each saddle was converged and relaxed down both sides. It gets the lesser of their gains, and lies no lower than either. A converged elastic band also joins its own ends, at its top, and a low one that failed to was run longer, with twice the images. A band can step over a narrow saddle or a gain, or pass through a minimum or a hop that spans the cell, and so may join its ends too low. The search paired only minima whose O lie within 3.5 Å in the perfect film, and tried at most two hops between two O. But the film can shift two O together, so a last stage also allowed pairs whose O lie further apart, and any hop that was guessed to be low. It tried those that were likely to lower the way across, in up to six rounds. The long-range barrier is the top of the lowest way that was found from a site to its own periodic image, over the cell's lowest site, without the zero-point energy. The diffusivity D is that of one defect in equilibrium on the whole periodic network, as the mean of three axes. The search aims at the lowest way in any direction, so D is often that of one channel, which repeats from cell to cell. Rates are from harmonic transition-state theory with quantum modes and no thermal expansion, times Skodje and Truhlar's tunnelling factor for a parabolic barrier. A prefactor is one saddle's rate divided by exp(−barrier/kT), so it includes the zero-point energy, which the barrier leaves out. Every method's rate has r²SCAN's prefactor, in which any other mode within 15 cm⁻¹ of zero counts as 15. The modes are the whole cell's, at the search's settings. A site's share of the time includes its vibrations' free energy, and a rate from the lowest site counts only for that site's share. Only the sites and saddles that matter most were converged at 540 eV, and have their own hybrids and modes. The rest keep the search's energies, moved as those moved on average, though a hybrid can reorder them by a few tenths of an eV. A step's free energy is never taken as lower than that of either end. Where unconverged minima more than halved D in that way, the weightiest were converged too. A missed hop would make D too low, and a missed deeper site too high. A real film also has rarer and deeper sites than one cell, and other defects that trap, so fewer defects should move more slowly there. A formation energy has the Fermi level at the same method's conduction edge, with the atoms at rest, counts O from ½O₂ and H from ½H₂, and has Kumagai and Oba's correction for a charge's images, as the mean over the cell's converged structures at that charge. The level is the Fermi level at which the lowest forms that were found at the two charges tie, wherever they lie in the cell. It's counted from that edge, so one in the gap is negative. D at the edge is for the Fermi level at the conduction edge, if the proton freely becomes the cell's lowest hydride or, where that was searched, its lowest hydroxyl beside two trapped electrons, which are assumed not to move. It counts H's own three modes in each. A hydride can in fact hop, which may raise it by several decades where the (+1/−1) level is in the gap, while a lower form at −1 would lower it. A metal counts as bonded to O and to H within 2.65 and 2.45 Å for In and 2.55 and 2.25 Å for W. A bond to O is broken or made if it passes that by 0.15 Å on both sides.", "film's_making": "The film is modelled by 6 cubic and periodic cells of 165 atoms, with no surface and no hydrogen of their own. They're fully oxidised (In at +3, W at +6), so no cation dopes them, and they have no carriers. A learned potential cooled each from a melt, at 30 K/ps from 1,900 to 700 K, at no pressure. Its cations began mixed at random, and cells so small can't show whether they would separate. r²SCAN relaxed the cells to zero pressure, though a cube keeps a shear stress, mostly of 1 to 2 GPa, and aged them: it put a vacancy (neutral, and +2) or a proton at each O, or a hydride beside each metal atom, relaxed, undid that and relaxed again, and kept forms that were over 0.04 eV lower with no O–O or metal–metal bond. A wider search can still find lower ones. A sputtered or ALD film isn't made so, and its structure may differ.", "known_errors": "The following tests are of the same methods in amorphous In–Ga–Zn oxides, and not in this film. In six cells of different compositions, r²SCAN's search went on with more starts at every O and about 70% more hops, but within its limits on which minima it pairs. That moved the barrier by at most 0.04 eV (3%), and D at 300 °C by at most 0.4 of a decade. An anneal by a learned potential, of 32 ps at up to 900 K, then led to a deeper site in two, by 0.12 and 0.18 eV (9 and 15% of the barrier, and about a decade in D), or in all six, by up to 0.5, if changes that span the cell count. In 14 cells the lowest site and the two weightiest saddles were converged again in a cell eight times as large, in r²SCAN at the lower cutoff and with no new search. The heights of 27 saddles moved by 0.12 eV (root mean square; 9% of the mean barrier), and by up to 0.3, while 1 didn't converge. None of those cells was of lowered density. Some of a site's depth in a hybrid may be a gain of the film's that r²SCAN lacks. The remaining tests were of single hops in such films. At the full cutoff and with opposite finite differences, 12 hops' r²SCAN prefactors moved by 0.08 of a decade (root mean square; 20%), but the harmonic approximation itself wasn't tested. At the same structures, 31 r²SCAN barriers differed in VASP by 0.05 eV (root mean square; 6%). Against the RPA at the same structures, 36 barriers of defects with H were on average 12% lower in r²SCAN, and 7 to 8% in HSE06 and DD-PBE0, while HISS's scattered by 12%. For 24 of bare vacancies, the root mean square difference was 5% in HSE06 and DD-PBE0, 10% in r²SCAN and 14% in HISS.", "lab_check": "Nothing that this method gives for defects in this film has been checked against measurements. Against six measured amorphous oxides with Sn or Mg, HSE06's gaps were on average 31% too narrow, and HISS's and DD-PBE0's 12 and 15% off (root mean squares). What follows is of the same method in oxides of In, Ga and Zn alone. For H⁺ in crystalline In₂O₃, HSE06's diffusivity at 450 °C was 6 times the measured one, within our bar of 30 times, but its activation energy was 44% (0.21 eV) too high, which misses our bar of 25%. In amorphous InGaZnO₄, HSE06's diffusivity (a geometric mean of eight cells) was off from four measured ones by a factor of 12 (from the logarithms' root mean square), within the bar of 30, being about 12 times too low at 100 °C and 19 times too high at 400. Its activation energy was 54% (0.44 eV) over the slope through those four, which misses the bar of 25%, and the other methods' were 46 to 68% over. The search was widened after the first comparison, in which HSE06 had a factor of 14 and 61%. The four are from one study, by way of a later paper's figure, of films rich in H whose ratio we took to be 1:1:1, and don't lie on one line: deuterium's slope up to 200 °C is 0.89 eV, and H's from 300 °C is 1.29. In crystalline ZnO, where we set no bar as measured slopes disagree, HSE06's diffusivity at 300 °C was about 85 times two measured ones, which traps may lower. Models of films' anneals and transistors' drift that were built on like calculations have missed their tests against measurements.", "cell": {"name": "cell 2", "atoms": "In50 W10 O105", "side_Å": 13.28, "film's_density_g/cm³": 6.73, "defects_per_cm³": "4e+20"}, "search": "468 relaxations and 405 tried hops gave 286 minima and 327 saddles that were kept. Of those, 3 sites and 11 tops were converged at 540 eV and kept, which in r²SCAN at 300 °C have 100% of the defect's time and 50% of the resistance. The main ones are given.", "lowest_sites": [{"site": "O 90 (In4)", "hydrogen": [{"nearest_O_Å": 1.005, "next_O_Å": 1.56, "between_those_O_Å": 2.54, "nearest_O's_metals": "In at 2.16 Å (5 O), In at 2.20 Å (6 O), In at 2.25 Å (6 O)", "Bader_charge_e": 0.65}], "film's_change": {"furthest_move": "In by 2.46 Å", "move_over_0.5_Å": "2 In and 3 O", "bonds_broken": "4 In–O", "bonds_made": "3 In–O"}, "over_the_lowest_eV": {"r²SCAN": 0.0, "HSE06": 0.0, "DD-PBE0": 0.0, "HISS": 0.0, "HSE06, relaxed": 0.0}, "share_of_the_defect's_time_in_r²SCAN": {"100 °C": "72%", "400 °C": "36%"}}, {"site": "O 90 (In4)", "hydrogen": [{"nearest_O_Å": 0.996, "next_O_Å": 1.67, "between_those_O_Å": 2.64, "nearest_O's_metals": "In at 2.18 Å (6 O), In at 2.20 Å (5 O), In at 2.25 Å (6 O)", "Bader_charge_e": 0.65}], "film's_change": {"furthest_move": "In by 2.25 Å", "move_over_0.5_Å": "3 In and 5 O", "bonds_broken": "5 In–O", "bonds_made": "6 In–O"}, "over_the_lowest_eV": {"r²SCAN": 0.11, "HSE06": 0.17, "DD-PBE0": 0.17, "HISS": 0.16, "HSE06, relaxed": 0.0}, "share_of_the_defect's_time_in_r²SCAN": {"100 °C": "28%", "400 °C": "62%"}, "notes": ["Converging it again in HSE06 moved an atom by 0.6 Å, to the same structure as another site, so the two count once in relaxed HSE06."]}], "lowest_way_across_in_r²SCAN": {"steps": 11, "sites": "O 104 (In3), O 68 (W), O 129 (In2W), O 76 (In3), O 107 (In4), O 81 (In2W), O 79 (InW), O 104 (In3)"}, "limiting_steps": [{"step": "the proton moves to another O", "top": "a saddle", "sites": ["In4", "In4"], "H_moves_Å": 2.17, "film's_change": {"furthest_move": "In by 1.25 Å", "move_over_0.5_Å": "1 In", "bonds_broken": "2 In–O", "bonds_made": "2 In–O"}, "hydrogen": [{"nearest_O_Å": 1.23, "next_O_Å": 1.24, "between_those_O_Å": 2.47, "nearest_O's_metals": "In at 2.12 Å (5 O), In at 2.29 Å (5 O), In at 2.43 Å (6 O)", "Bader_charge_e": 0.6}], "atoms_within_3.5_Å_of_the_moving_H_xyz": "H 0.00 0.00 0.00; O -0.65 -0.38 -0.98; O 0.61 0.33 1.03; In -1.21 -1.86 0.67; In 1.47 2.01 -0.03; O -2.05 -0.11 1.44; In 0.88 -0.79 -2.38; O 2.28 0.46 -1.35; O -0.62 2.53 -0.95; In -2.50 1.28 -0.06; In -0.75 1.13 2.48; O 0.68 -2.64 1.15; In 1.92 -1.10 2.04", "imaginary_wavenumber_cm⁻¹": 1029, "over_the_lowest_site_eV": {"r²SCAN": 1.79, "HSE06": 1.86, "DD-PBE0": 1.86, "HISS": 1.91, "HSE06, relaxed": 1.86}, "prefactor_from_r²SCAN's_lowest_site_THz": {"100 °C": 530.0, "200 °C": 230.0, "300 °C": 140.0, "400 °C": 100.0}, "share_of_the_network's_resistance_in_r²SCAN": {"100 °C": "24%", "400 °C": "2%"}}, {"step": "the proton moves to another O", "top": "a saddle", "sites": ["In4", "In3"], "H_moves_Å": 1.94, "film's_change": {"furthest_move": "In by 0.40 Å", "bonds_broken": "2 In–O", "bonds_made": "1 In–O"}, "hydrogen": [{"nearest_O_Å": 1.148, "next_O_Å": 1.33, "between_those_O_Å": 2.42, "nearest_O's_metals": "In at 2.12 Å (5 O), In at 2.16 Å (5 O), In at 2.17 Å (6 O)", "Bader_charge_e": 0.6}], "atoms_within_3.5_Å_of_the_moving_H_xyz": "H 0.00 0.00 0.00; O 0.32 0.98 0.51; O -0.10 -1.32 -0.12; In 1.55 -0.56 1.39; In -2.20 -0.95 -0.35; O -1.43 0.37 -2.20; O -2.51 0.92 0.49; In -1.17 1.94 1.67; In 1.07 2.60 -0.72; O 1.82 1.04 -2.06; O 3.01 -0.71 -0.04; In 0.37 -0.15 -3.07; O 0.38 -0.61 3.16", "imaginary_wavenumber_cm⁻¹": 784, "over_the_lowest_site_eV": {"r²SCAN": 1.62, "HSE06": 1.5, "DD-PBE0": 1.49, "HISS": 1.32, "HSE06, relaxed": 1.5}, "prefactor_from_r²SCAN's_lowest_site_THz": {"100 °C": 5.0, "200 °C": 3.1, "300 °C": 2.3, "400 °C": 1.9}, "share_of_the_network's_resistance_in_r²SCAN": {"100 °C": "16%", "400 °C": "9%"}}, {"step": "the proton turns on its O", "top": "a saddle", "sites": ["In3"], "H_moves_Å": 2.54, "film's_change": {"furthest_move": "O by 0.67 Å", "move_over_0.5_Å": "1 O"}, "hydrogen": [{"nearest_O_Å": 0.976, "next_O_Å": 2.16, "between_those_O_Å": 3.0, "nearest_O's_metals": "In at 2.15 Å (5 O), In at 2.17 Å (5 O), In at 2.56 Å (6 O)", "Bader_charge_e": 0.6}], "atoms_within_3.5_Å_of_the_moving_H_xyz": "H 0.00 0.00 0.00; O -0.81 0.23 -0.49; O 2.13 -0.24 -0.21; O 0.96 1.67 1.22; In -0.01 2.21 -0.76; In -1.71 -1.61 0.23; O -1.24 -0.86 2.19; W 2.53 0.58 1.35; O -0.39 -3.07 -0.26; O 1.87 -0.71 2.51; O 0.85 0.90 -3.13", "imaginary_wavenumber_cm⁻¹": 502, "over_the_lowest_site_eV": {"r²SCAN": 1.8, "HSE06": 1.85, "DD-PBE0": 1.85, "HISS": 1.83, "HSE06, relaxed": 1.85}, "prefactor_from_r²SCAN's_lowest_site_THz": {"100 °C": 26.0, "200 °C": 30.0, "300 °C": 33.0, "400 °C": 35.0}, "share_of_the_network's_resistance_in_r²SCAN": {"100 °C": "2%", "400 °C": "9%"}}, {"step": "the proton moves to another O", "top": "a saddle", "sites": ["In4", "In4"], "H_moves_Å": 1.16, "film's_change": {"furthest_move": "In by 0.51 Å", "move_over_0.5_Å": "1 In"}, "hydrogen": [{"nearest_O_Å": 1.189, "next_O_Å": 1.22, "between_those_O_Å": 2.36, "nearest_O's_metals": "In at 2.13 Å (5 O), In at 2.14 Å (5 O), In at 2.16 Å (6 O)", "Bader_charge_e": 0.59}], "atoms_within_3.5_Å_of_the_moving_H_xyz": "H 0.00 0.00 0.00; O 1.08 0.42 0.25; O -1.21 -0.14 0.14; In -0.36 1.49 1.42; In -0.86 -2.02 -0.72; O -0.62 -0.52 -2.44; In -2.02 1.09 -1.41; In 2.22 -1.25 0.93; In 1.74 1.82 -1.24; O 1.01 -2.72 -0.08; O -1.75 2.53 0.32; O -0.27 2.37 -2.17; O 1.11 -1.26 2.79; O 0.94 3.12 0.30", "imaginary_wavenumber_cm⁻¹": 688, "over_the_lowest_site_eV": {"r²SCAN": 1.73, "HSE06": 1.71, "DD-PBE0": 1.71, "HISS": 1.66, "HSE06, relaxed": 1.72}, "prefactor_from_r²SCAN's_lowest_site_THz": {"100 °C": 17.0, "200 °C": 11.0, "300 °C": 8.7, "400 °C": 7.2}, "share_of_the_network's_resistance_in_r²SCAN": {"100 °C": "4%", "400 °C": "1%"}, "sets_the_barrier_in": ["HSE06", "DD-PBE0", "HISS"]}, {"step": "the proton turns on its O", "top": "a saddle", "sites": ["In3"], "H_moves_Å": 1.56, "film's_change": {"furthest_move": "In by 1.14 Å", "move_over_0.5_Å": "1 In", "bonds_broken": "1 In–O", "bonds_made": "1 In–O"}, "hydrogen": [{"nearest_O_Å": 0.985, "next_O_Å": 1.91, "between_those_O_Å": 2.81, "nearest_O's_metals": "In at 2.12 Å (4 O), In at 2.17 Å (6 O)", "Bader_charge_e": 0.58}], "atoms_within_3.5_Å_of_the_moving_H_xyz": "H 0.00 0.00 0.00; O 0.98 -0.05 0.08; O -1.68 0.86 0.29; In 0.68 0.94 1.94; In 1.21 -0.99 -1.86; O -0.40 -0.82 2.38; In -1.02 2.19 -1.21; O 0.53 0.91 -2.55; O 0.56 -2.64 -0.65; In -0.56 -2.51 1.21; O 0.69 2.83 -0.20; O -2.20 -2.12 -0.37; In -3.11 -0.27 -0.79", "imaginary_wavenumber_cm⁻¹": 41, "over_the_lowest_site_eV": {"r²SCAN": 1.71, "HSE06": 1.71, "DD-PBE0": 1.71, "HISS": 1.68, "HSE06, relaxed": 1.72}, "prefactor_from_r²SCAN's_lowest_site_THz": {"100 °C": 1.9, "200 °C": 2.5, "300 °C": 2.9, "400 °C": 3.2}, "share_of_the_network's_resistance_in_r²SCAN": {"100 °C": "2%", "400 °C": "3%"}, "sets_the_barrier_in": ["HSE06, relaxed"]}, {"step": "the proton moves to another O", "top": "a saddle", "sites": ["InW", "In3"], "H_moves_Å": 2.42, "film's_change": {"furthest_move": "In by 0.83 Å", "move_over_0.5_Å": "1 In and 2 O", "bonds_broken": "1 In–O", "bonds_made": "1 In–O"}, "hydrogen": [{"nearest_O_Å": 1.199, "next_O_Å": 1.23, "between_those_O_Å": 2.36, "nearest_O's_metals": "W at 1.96 Å (6 O), In at 2.12 Å (5 O)", "Bader_charge_e": 0.58}], "atoms_within_3.5_Å_of_the_moving_H_xyz": "H 0.00 0.00 0.00; O 0.81 -0.29 0.83; O -1.07 -0.14 -0.59; In -0.96 -1.41 1.18; O 0.43 2.30 0.40; In -0.01 -1.08 -2.17; In -0.91 1.97 -1.22; W 1.93 1.29 1.11; O 0.52 0.94 -2.49; O -0.08 -2.77 -0.39; O 2.76 1.35 -0.54; O -2.44 -0.24 2.16; O 0.80 1.49 2.84; O 2.10 -1.41 -2.22", "imaginary_wavenumber_cm⁻¹": 811, "over_the_lowest_site_eV": {"r²SCAN": 1.7, "HSE06": 1.76, "DD-PBE0": 1.76, "HISS": 1.81, "HSE06, relaxed": 1.74}, "prefactor_from_r²SCAN's_lowest_site_THz": {"100 °C": 280.0, "200 °C": 150.0, "300 °C": 110.0, "400 °C": 83.0}, "share_of_the_network's_resistance_in_r²SCAN": {"100 °C": "0%", "400 °C": "1%"}, "sets_the_barrier_in": ["r²SCAN"]}], "long-range_barrier_eV": {"r²SCAN": 1.7, "HSE06": 1.71, "DD-PBE0": 1.71, "HISS": 1.66, "HSE06, relaxed": 1.72}, "its_range_across_methods": {"eV": 0.06, "percent_of_their_mean": 3}, "that_barrier_plus_the_lowest_site's_formation_energy_eV": {"r²SCAN": 0.49, "HSE06": 0.64, "DD-PBE0": 0.99, "HISS": 0.95, "HSE06, relaxed": 0.68}, "level_(+1/−1)_between_the_lowest_forms,_with_H⁻_alone_at_−1,_from_the_conduction_edge_eV": {"r²SCAN": 0.9, "HSE06": 0.73, "DD-PBE0": 0.37, "HISS": 0.36, "HSE06, relaxed": 0.69}, "that_level_with_the_lower_of_H⁻_and_a_hydroxyl_beside_two_trapped_electrons_eV": {"r²SCAN": 0.52, "HSE06": 0.36, "DD-PBE0": 0.0, "HISS": 0.04, "HSE06, relaxed": 0.31}, "methods_agree_on_that_one's_sign": true, "diffusivity": {"100 °C": {"log10_of_D_in_cm²/s": {"r²SCAN": -23.6, "HSE06": -23.5, "DD-PBE0": -23.5, "HISS": -23.3, "HSE06, relaxed": -23.4}, "range_in_decades": 0.4, "log10_of_D_at_the_edge": {"r²SCAN": -23.6, "HSE06": -23.5, "DD-PBE0": -23.7, "HISS": -23.3, "HSE06, relaxed": -23.4}, "proton's_over_deuteron's_in_r²SCAN": 2.6}, "200 °C": {"log10_of_D_in_cm²/s": {"r²SCAN": -18.9, "HSE06": -18.8, "DD-PBE0": -18.7, "HISS": -18.6, "HSE06, relaxed": -18.6}, "range_in_decades": 0.4, "log10_of_D_at_the_edge": {"r²SCAN": -18.9, "HSE06": -18.8, "DD-PBE0": -18.9, "HISS": -18.6, "HSE06, relaxed": -18.6}, "proton's_over_deuteron's_in_r²SCAN": 2.0}, "300 °C": {"log10_of_D_in_cm²/s": {"r²SCAN": -15.9, "HSE06": -15.7, "HISS": -15.5, "HSE06, relaxed": -15.5}, "range_in_decades": 0.4, "log10_of_D_at_the_edge": {"r²SCAN": -15.9, "HSE06": -15.7, "HSE06, relaxed": -15.5}, "proton's_over_deuteron's_in_r²SCAN": 1.8}, "400 °C": {"log10_of_D_in_cm²/s": {"r²SCAN": -13.8, "HSE06": -13.5, "DD-PBE0": -13.5, "HISS": -13.4, "HSE06, relaxed": -13.3}, "range_in_decades": 0.5, "log10_of_D_at_the_edge": {"r²SCAN": -13.8, "HSE06": -13.5, "DD-PBE0": -13.7, "HISS": -13.5, "HSE06, relaxed": -13.3}, "proton's_over_deuteron's_in_r²SCAN": 1.6}}, "Arrhenius_fit_of_D": {"activation_energy_eV": {"r²SCAN": 1.64, "HSE06": 1.66, "DD-PBE0": 1.66, "HISS": 1.64, "HSE06, relaxed": 1.68}, "log10_of_D0_in_cm²/s": {"r²SCAN": -1.5, "HSE06": -1.0, "DD-PBE0": -1.1, "HISS": -1.2, "HSE06, relaxed": -0.7}}, "notes": ["The defect was undone at 69 minima of charge +1, and the film gained under 0.05 eV at each."], "run_times": ["rough r²SCAN relaxations of a search, in our DFT code, 75 runs (165 atoms): 40 to 520 s each on 4 vCPUs (AMD EPYC, Intel Xeon).", "rough r²SCAN searches for saddles, from guesses or nudged elastic bands, with their descents, in our DFT code, 402 runs (166 atoms): 105 to 10,791 s each on 4 vCPUs (AMD EPYC, Intel Xeon).", "r²SCAN relaxation and single point, in our DFT code, 3 runs (166 atoms): 300 to 670 s each on 8 vCPUs (AMD EPYC, Intel Xeon).", "single points in HSE06, DD-PBE0, HISS, with the search for lower states, in our DFT code, 14 runs (166 atoms): 49 to 86 s each on one H100.", "HSE06 relaxation and single point, in our DFT code, 3 runs (166 atoms): 31 to 46 s each on one H100.", "the whole cell's rough r²SCAN force constants, by finite differences, in our DFT code, 14 runs (166 atoms): 139 to 218 s each on one H100.", "r²SCAN saddle search and single point, in our DFT code, 11 runs (166 atoms): 344 to 859 s each on 8 vCPUs (AMD EPYC, Intel Xeon).", "HSE06 saddle search and single point, in our DFT code, 11 runs (166 atoms): 39 to 67 s each on one H100.", "the molecule H₂ in each method, in our DFT code (2 atoms): 44 s on one H200."]}